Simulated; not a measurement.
{"formula": "Ca2NCl", "space_group": "R-3m", "property": "band gap under pressure", "method": {"name": "r²SCAN, from cells of slightly less and more volume with the shape and atoms relaxed, at 0 K", "program": "our DFT code", "known_error": "In our tests of r²SCAN on nine mostly stiff crystals without moments, the gap's dE/d ln V was on average 1.0 eV from the measured one and its dE/dP 7 meV per GPa, though a soft crystal's error per GPa can be many times that."}, "notes": ["The remaining notes are on the crystal's structure and ground state.", "The gap in r²SCAN is typically 20 to 30% too narrow, by our tests."], "structure": {"cell": {"a": 3.647, "c": 19.728}, "sites": [["Ca", "6c", 0, 0, 0.2713], ["N", "3a", 0, 0, 0], ["Cl", "3b", 0, 0, 0.5]], "relaxed_in": "r²SCAN", "starting_structure": "a calculated one from the Materials Project"}, "values": {"gap_slope_with_pressure_meV_per_GPa": -32.1, "gap_slope_with_log_volume_eV": 2.08, "least_direct_gap_slope_with_log_volume_eV": 2.08, "hydrostatic_bulk_modulus_GPa": 64.6}, "ground_state": {"method": "r²SCAN", "program": "our DFT code", "energy_above_hull_meV_per_atom": 0, "band_gap_eV": 2.71, "magnetic_order": "none"}, "notes_on_the_results": {"notes": ["With 2% less and more volume (steps of 0.02 in ln V), and the shape and atoms relaxed, the pressure changes by +1.35 and −1.24 GPa, which is a bulk modulus of 64.6 GPa. Each 1% of volume changes a by 0.30% and c by 0.40%.", "The r²SCAN gap changes by −43 meV when squeezed and by +40 meV when stretched, so dE/d ln V is 2.08 eV and dE/dP is −32.1 meV per GPa.", "The gap stays direct, so the least direct gap has nearly the same slope.", "The remaining notes are on the crystal's structure and ground state.", "An estimate puts this formula's other structure higher. It rests on a stored DFT result in ABINIT's r²SCAN, shifted by a fit to the scale of our DFT code's r²SCAN. Only the shift depends on a structure that a learned potential relaxed."]}, "run_times": {"this_property": ["Our DFT code, r²SCAN relaxation in a fixed cell, 5 runs (4 atoms, 500 k-points): from 6 s (1 step) to 10 s (3 steps) on 4 vCPUs (AMD EPYC), summing to 38 s.", "Our DFT code, r²SCAN single point with band energies, 3 runs (4 atoms, bands at 35 k-points): from 4 s (108 k-points) to 5 s (196 k-points) on 4 vCPUs (AMD EPYC), summing to 14 s.", "Together these used 3.5 vCPU-minutes."]}}